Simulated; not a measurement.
{"formula": "NiCu5Ga2", "space_group": "Pbam", "property": "electric field gradients and quadrupole couplings", "method": {"name": "r²SCAN", "program": "our DFT code", "known_error": "In our tests on 74 crystals, 83 quadrupole couplings of various elements lay typically 10% from the measured ones, and within 25% four times in five, though small ones can be far off."}, "notes": ["The gradients are for atoms at rest. Vzz is the tensor's principal value of largest size. A coupling is the size of eQVzz/h, for the isotope's tabulated quadrupole moment Q (Stone, IAEA, INDC(NDS)-0833, 2021). A site's number counts its element's sites in the structure's order.", "The gradient at Ni is less sure than the known error says. In our repeats of gradients over 0.3 × 10²¹ V/m² that passed our other checks, our DFT code's and VASP's sizes differed by over a quarter at 17 of 48 sites of Ni and 12 of 44 of Ir, against 4% of all others."], "caution": "Some of these results are doubtful; see the notes after them.", "structure": {"cell": {"a": 5.153, "b": 10.323, "c": 3.589}, "sites": [["Ni", "2a", 0, 0, 0], ["Cu", "2c", 0, 0.5, 0], ["Cu", "4g", 0.0135, 0.2516, 0], ["Cu", "4h", 0.2408, 0.6276, 0.5], ["Ga", "4h", 0.2327, 0.8801, 0.5]], "relaxed_in": "r²SCAN", "starting_structure": "a calculated one from the Alexandria database"}, "values": {"sites": {"Ni": {"Vzz_1e21_V_per_m2": -3.46, "asymmetry": 0.02, "isotope": "61Ni", "quadrupole_coupling_size_MHz": 13.6, "highest_NQR_line_MHz": 6.78}, "Cu1": {"Vzz_1e21_V_per_m2": -3.62, "asymmetry": 0.33, "Vzz_axis": "at 46° to its shortest bond (to Cu)", "isotope": "63Cu", "quadrupole_coupling_size_MHz": 19.3, "highest_NQR_line_MHz": 9.8}, "Cu2": {"Vzz_1e21_V_per_m2": -3.37, "asymmetry": 0.02, "Vzz_axis": "at 45° to its shortest bond (to Cu)", "isotope": "63Cu", "quadrupole_coupling_size_MHz": 17.9, "highest_NQR_line_MHz": 8.96}, "Cu3": {"Vzz_1e21_V_per_m2": -3.29, "asymmetry": 0.35, "Vzz_axis": "along c", "isotope": "63Cu", "quadrupole_coupling_size_MHz": 17.5, "highest_NQR_line_MHz": 8.93}, "Ga": {"Vzz_1e21_V_per_m2": 1.52, "asymmetry": 0.15, "isotope": "69Ga", "quadrupole_coupling_size_MHz": 6.28, "highest_NQR_line_MHz": 3.15}}}, "ground_state": {"method": "r²SCAN", "program": "our DFT code", "energy_above_hull_meV_per_atom": 28, "magnetic_order": "none"}, "notes_on_the_results": {"notes": ["By Löwdin's projections, Cu1's d orbitals hold 9.74 electrons, and dxy + dx²−y² − (dxz + dyz)/2 − dz² is −0.03, with z along the axis of Vzz; Cu2's d orbitals hold 9.74 electrons, and dxy + dx²−y² − (dxz + dyz)/2 − dz² is −0.04, with z along the axis of Vzz; Cu3's d orbitals hold 9.74 electrons, and dxy + dx²−y² − (dxz + dyz)/2 − dz² is −0.04, with z along the axis of Vzz. These counts move charge from anions to cations, so they compare only between sites with like neighbours, and to about 0.03 electron. A positive imbalance makes Vzz more positive, but uneven p orbitals, which aren't counted, often outweigh it.", "At Ni and Ga, a coarser mesh of k-points may change the gradient by up to a quarter, or by 0.04 × 10²¹ V/m² where it is small."]}, "run_times": {"this_property": ["Our DFT code, r²SCAN single point with electric field gradients, 2 runs (16 atoms): 14 s (448 k-points) and 35 s (936 k-points) on 16 vCPUs (AMD EPYC).", "Our DFT code, r²SCAN single point (16 atoms, 448 k-points): 21 s on 16 vCPUs (AMD EPYC).", "Together these used 19 vCPU-minutes."]}}